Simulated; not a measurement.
{"material": "amorphous B₀.₈La₀.₂O₁.₅ on GaN", "family": "amorphous insulators on GaN and silicon carbide", "design": {"channel": "GaN", "host": "B", "guest": "La", "share": 0.2, "nitrogen": 0}, "what": "one cell of amorphous B₀.₈La₀.₂O₁.₅", "formula": "La10B40O75", "method": "Quenched from the melt with the learned potential PET-MAD, which also gave the vibrations, and relaxed with its cell in r²SCAN (our DFT code). The gap with vibrations is from one snapshot, so its difference from the gap at rest is noisy. A gap is at Γ. It passes over one filled level for every 20 anions, and up to as many empty ones that are spread over fewer than ten atoms. The optical permittivity is from r²SCAN in VASP.", "check_against_measurements": {"summary": "Barriers for holes were compared with 18 photoemission values from three groups, mostly of simple oxides on GaN. A change of insulator within one group's values was 0.63 eV off, against 1.03 eV for predicting no change, but among the metal oxides alone it was hardly better than predicting no change. Barriers for electrons failed the same check (1.6 eV off, no better than no change), and oxynitrides, the interface's own dipole and the other properties are unchecked.", "properties": {"barrier for holes": {"bar": "missed, with an error in a change of 0.63 eV, where 0.5 was allowed and predicting no change gives 1.03", "least_change_taken_as_resolved": "0.65 eV"}}, "failed": {"barrier for electrons": "an error in a change of 1.63 eV, against a bar of 0.50 and 1.60 for predicting no change"}}, "known_limit": "Against 12 measured cases on GaN and SiC, ten of this method's conduction edges were within about 0.8 eV, as often high as low. MgO's was about 3 eV too low, and that of an oxide of Al and Ti 1.5 eV too high. So a change in the barrier for electrons between insulators was no better than predicting none.", "caveats": ["By our own rule, a cell is partly crystallised if its cations' strongest Bragg peak is over half a perfect crystal's. Glassy ones have 0.15 to 0.4 of it, and some lie between.", "The hybrid's gaps of these glasses can miss those of real films by about 2 eV either way. Silica's is 9.9 eV against a measured 8.9 (Afanas'ev and Stesmans, 2000), and MgO's barriers on GaN are 2.3 eV for holes and 0.1 for electrons, against a measured 1.2 and 2.8 (Supardan and colleagues, 2019)."], "quench_ps": 14.7, "partly_crystallised": false, "density_g_cm3": 3.13, "optical_permittivity_zz": 2.648, "gap_ev": {"r2scan": 5.261, "hse06": 6.745, "dielectric_dependent_pbe0": 8.748, "dielectric_dependent_pbe0_with_vibrations": 8.431}, "cations": {"B": {"anions_around": 3.0, "median_bond_angstrom": 1.372}, "La": {"anions_around": 7.9, "median_bond_angstrom": 2.538}}, "largest_force_left_ev_angstrom": 0.046, "structure_from_learned_potential": {"lattice_angstrom": [[11.735, 0.0, 0.0], [0.0, 11.735, 0.0], [0.0, 0.0, 11.735]], "sites_fractional": [["B", 0.4369, 0.6641, 0.4735], ["O", 0.7195, 0.0113, 0.0175], ["O", 0.7123, 0.1269, 0.6285], ["O", 0.1231, 0.2152, 0.4999], ["B", 0.2345, 0.4582, 0.6183], ["O", 0.8125, 0.172, 0.1682], ["O", 0.1231, 0.7578, 0.4906], ["B", 0.4039, 0.4768, 0.9416], ["O", 0.3325, 0.4444, 0.3042], ["La", 0.7998, 0.5171, 0.3194], ["B", 0.6749, 0.9817, 0.3314], ["O", 0.787, 0.315, 0.6792], ["O", 0.7076, 0.8294, 0.6344], ["B", 0.2278, 0.2672, 0.496], ["O", 0.4181, 0.7193, 0.1363], ["B", 0.5443, 0.1795, 0.8167], ["O", 0.938, 0.1543, 0.9593], ["O", 0.6697, 0.5438, 0.18], ["O", 0.8181, 0.1514, 0.8001], ["O", 0.0217, 0.9127, 0.9672], ["O", 0.9889, 0.733, 0.8683], ["B", 0.3383, 0.8068, 0.1756], ["O", 0.4427, 0.5654, 0.0056], ["La", 0.4784, 0.3695, 0.439], ["O", 0.4185, 0.272, 0.2396], ["B", 0.6673, 0.1811, 0.5311], ["O", 0.0157, 0.5855, 0.3022], ["O", 0.3927, 0.5619, 0.4926], ["B", 0.0019, 0.0273, 0.6085], ["O", 0.0971, 0.0545, 0.6769], ["B", 0.3917, 0.8528, 0.3872], ["B", 0.996, 0.6347, 0.2016], ["O", 0.3144, 0.8847, 0.0806], ["B", 0.8602, 0.3583, 0.5987], ["B", 0.0991, 0.9669, 0.8992], ["O", 0.8802, 0.7963, 0.0315], ["B", 0.369, 0.9814, 0.0494], ["B", 0.4365, 0.0816, 0.8821], ["O", 0.5117, 0.1639, 0.9317], ["O", 0.1518, 0.9113, 0.81], ["B", 0.1866, 0.6796, 0.1271], ["B", 0.7424, 0.2005, 0.7188], ["B", 0.8384, 0.2803, 0.1917], ["O", 0.6892, 0.4455, 0.0017], ["O", 0.8803, 0.6536, 0.1726], ["B", 0.1541, 0.957, 0.7011], ["O", 0.1634, 0.5458, 0.6], ["B", 0.6777, 0.9851, 0.9209], ["O", 0.8729, 0.5321, 0.7505], ["B", 0.0946, 0.9666, 0.3283], ["O", 0.9657, 0.9198, 0.6043], ["O", 0.8443, 0.3713, 0.1185], ["O", 0.8757, 0.4275, 0.922], ["O", 0.4153, 0.06, 0.1184], ["La", 0.2088, 0.592, 0.3988], ["O", 0.6534, 0.6417, 0.7222], ["B", 0.3376, 0.3554, 0.2311], ["O", 0.1361, 0.0379, 0.2488], ["B", 0.8368, 0.1912, 0.9063], ["O", 0.7635, 0.2644, 0.9593], ["O", 0.2429, 0.38, 0.5299], ["O", 0.6253, 0.5155, 0.4317], ["B", 0.8798, 0.5606, 0.6312], ["O", 0.5479, 0.7002, 0.4814], ["B", 0.3751, 0.6388, 0.0678], ["O", 0.201, 0.8869, 0.6203], ["B", 0.4174, 0.4357, 0.7269], ["B", 0.6367, 0.6296, 0.4472], ["O", 0.9899, 0.9166, 0.3221], ["O", 0.3807, 0.8713, 0.2724], ["O", 0.5001, 0.4118, 0.6529], ["O", 0.3181, 0.2157, 0.4514], ["O", 0.2902, 0.6992, 0.7676], ["O", 0.072, 0.6605, 0.1174], ["O", 0.2285, 0.7481, 0.211], ["O", 0.2579, 0.6237, 0.0541], ["O", 0.8486, 0.3075, 0.3098], ["O", 0.8384, 0.4714, 0.5631], ["O", 0.5946, 0.0471, 0.2794], ["O", 0.4168, 0.9424, 0.453], ["O", 0.9626, 0.319, 0.563], ["La", 0.902, 0.9936, 0.151], ["B", 0.697, 0.5435, 0.0722], ["O", 0.6318, 0.966, 0.8269], ["La", 0.6636, 0.4547, 0.7852], ["B", 0.8348, 0.6949, 0.0709], ["B", 0.0144, 0.2177, 0.539], ["O", 0.6463, 0.3019, 0.3039], ["O", 0.5564, 0.1793, 0.5113], ["O", 0.6778, 0.9632, 0.4476], ["La", 0.3319, 0.0765, 0.3067], ["La", 0.0928, 0.7071, 0.7], ["O", 0.3257, 0.3984, 0.9715], ["O", 0.7653, 0.932, 0.2725], ["O", 0.0723, 0.2651, 0.8545], ["O", 0.1212, 0.0801, 0.9152], ["O", 0.9552, 0.1176, 0.5504], ["O", 0.459, 0.1101, 0.766], ["O", 0.048, 0.4633, 0.827], ["O", 0.7509, 0.2371, 0.4681], ["O", 0.4507, 0.8229, 0.6986], ["B", 0.9663, 0.8058, 0.9483], ["B", 0.1598, 0.8643, 0.5066], ["O", 0.2478, 0.3453, 0.152], ["O", 0.128, 0.3908, 0.0009], ["La", 0.8457, 0.8457, 0.4597], ["O", 0.3721, 0.0027, 0.9283], ["B", 0.3701, 0.7623, 0.7342], ["O", 0.6297, 0.2404, 0.7763], ["B", 0.6792, 0.7368, 0.6798], ["B", 0.2355, 0.3808, 0.0445], ["B", 0.7418, 0.2755, 0.3591], ["B", 0.7962, 0.3751, 0.0032], ["O", 0.3604, 0.7454, 0.4295], ["O", 0.3019, 0.4451, 0.7138], ["O", 0.4603, 0.4583, 0.8393], ["O", 0.7389, 0.6798, 0.4212], ["O", 0.1654, 0.9499, 0.4271], ["B", 0.0856, 0.3735, 0.8952], ["O", 0.7503, 0.6383, 0.018], ["La", 0.5514, 0.9749, 0.6042], ["O", 0.9163, 0.6596, 0.5961], ["B", 0.9319, 0.4763, 0.8351], ["B", 0.044, 0.1665, 0.9102], ["La", 0.5906, 0.1738, 0.1413]]}, "structure_after_r2scan": {"lattice_angstrom": [[11.601, 0.191, -0.116], [0.191, 11.873, 0.179], [-0.116, 0.179, 11.644]], "sites_fractional": [["B", 0.4367, 0.6527, 0.47], ["O", 0.713, 0.0103, 0.023], ["O", 0.721, 0.1189, 0.6345], ["O", 0.1158, 0.2078, 0.4789], ["B", 0.2251, 0.4485, 0.6228], ["O", 0.7907, 0.1799, 0.1512], ["O", 0.1137, 0.7547, 0.4945], ["B", 0.4288, 0.4945, 0.9521], ["O", 0.305, 0.4292, 0.3109], ["La", 0.7993, 0.5107, 0.304], ["B", 0.6659, 0.9803, 0.3357], ["O", 0.7872, 0.304, 0.6814], ["O", 0.7065, 0.8169, 0.6381], ["B", 0.2188, 0.2607, 0.4983], ["O", 0.4243, 0.7335, 0.1321], ["B", 0.541, 0.1721, 0.8167], ["O", 0.9524, 0.1743, 0.9675], ["O", 0.6693, 0.555, 0.1626], ["O", 0.8247, 0.1475, 0.8128], ["O", 0.0222, 0.9278, 0.964], ["O", 0.9948, 0.747, 0.8723], ["B", 0.3355, 0.8101, 0.1776], ["O", 0.4567, 0.5996, 0.9831], ["La", 0.4718, 0.3589, 0.4408], ["O", 0.3994, 0.2605, 0.2524], ["B", 0.6681, 0.1758, 0.5388], ["O", 0.0137, 0.5763, 0.2992], ["O", 0.3929, 0.5511, 0.4837], ["B", 0.991, 0.0243, 0.5929], ["O", 0.0848, 0.0505, 0.6654], ["B", 0.3862, 0.8472, 0.3939], ["B", 0.0001, 0.6266, 0.1952], ["O", 0.3, 0.8914, 0.0851], ["B", 0.8608, 0.3506, 0.6043], ["B", 0.1023, 0.9778, 0.8965], ["O", 0.8875, 0.8107, 0.0342], ["B", 0.3537, 0.9864, 0.0527], ["B", 0.4295, 0.0816, 0.8823], ["O", 0.503, 0.1624, 0.9318], ["O", 0.1548, 0.919, 0.8104], ["B", 0.1946, 0.6782, 0.1228], ["B", 0.7471, 0.1909, 0.7249], ["B", 0.8225, 0.2802, 0.1861], ["O", 0.7103, 0.4763, 0.9811], ["O", 0.8852, 0.6515, 0.1604], ["B", 0.1476, 0.9561, 0.6974], ["O", 0.167, 0.5461, 0.599], ["B", 0.6778, 0.9849, 0.9237], ["O", 0.8653, 0.5207, 0.7662], ["B", 0.0829, 0.9557, 0.3238], ["O", 0.9552, 0.919, 0.593], ["O", 0.8378, 0.3762, 0.1218], ["O", 0.9184, 0.4561, 0.9577], ["O", 0.3906, 0.0662, 0.1225], ["La", 0.2014, 0.5919, 0.4003], ["O", 0.6465, 0.6289, 0.7167], ["B", 0.3171, 0.3452, 0.2365], ["O", 0.1132, 0.0352, 0.2458], ["B", 0.8534, 0.2104, 0.9039], ["O", 0.7906, 0.3053, 0.9285], ["O", 0.2179, 0.3676, 0.542], ["O", 0.6295, 0.5013, 0.4249], ["B", 0.8783, 0.551, 0.6461], ["O", 0.5492, 0.6833, 0.4769], ["B", 0.3862, 0.6611, 0.0553], ["O", 0.1931, 0.8819, 0.6207], ["B", 0.4094, 0.4289, 0.7348], ["B", 0.6393, 0.6132, 0.4423], ["O", 0.9855, 0.8964, 0.3141], ["O", 0.3745, 0.8696, 0.2777], ["O", 0.4896, 0.4011, 0.6591], ["O", 0.3166, 0.2121, 0.4649], ["O", 0.2992, 0.6903, 0.7656], ["O", 0.0827, 0.6465, 0.1162], ["O", 0.2321, 0.7419, 0.2109], ["O", 0.269, 0.6409, 0.0417], ["O", 0.8349, 0.2959, 0.3066], ["O", 0.8395, 0.4654, 0.5763], ["O", 0.5765, 0.0423, 0.2862], ["O", 0.4088, 0.9341, 0.4607], ["O", 0.9609, 0.3082, 0.5624], ["La", 0.8971, 0.0008, 0.1504], ["B", 0.7013, 0.568, 0.0557], ["O", 0.6353, 0.9683, 0.8265], ["La", 0.6603, 0.4409, 0.7773], ["B", 0.8379, 0.7099, 0.0645], ["B", 0.0079, 0.2102, 0.5227], ["O", 0.6308, 0.2938, 0.3025], ["O", 0.5554, 0.1715, 0.521], ["O", 0.6724, 0.9532, 0.4517], ["La", 0.3146, 0.0718, 0.3167], ["La", 0.0965, 0.7016, 0.7078], ["O", 0.3903, 0.4181, 0.0326], ["O", 0.7606, 0.9417, 0.2756], ["O", 0.0936, 0.2809, 0.872], ["O", 0.1298, 0.0878, 0.9106], ["O", 0.9477, 0.1127, 0.5247], ["O", 0.4544, 0.1068, 0.7653], ["O", 0.0589, 0.4744, 0.8178], ["O", 0.7426, 0.2383, 0.4722], ["O", 0.4575, 0.8189, 0.709], ["B", 0.9712, 0.8213, 0.9487], ["B", 0.1511, 0.8585, 0.5078], ["O", 0.2405, 0.342, 0.1403], ["O", 0.204, 0.4236, 0.9537], ["La", 0.8419, 0.8311, 0.456], ["O", 0.3678, 0.0032, 0.9308], ["B", 0.3784, 0.7553, 0.7387], ["O", 0.6301, 0.2278, 0.78], ["B", 0.6745, 0.7245, 0.6799], ["B", 0.276, 0.3915, 0.0427], ["B", 0.7297, 0.2709, 0.3597], ["B", 0.817, 0.4015, 0.9997], ["O", 0.3576, 0.74, 0.4364], ["O", 0.2925, 0.4309, 0.7219], ["O", 0.4563, 0.4576, 0.8446], ["O", 0.7412, 0.6634, 0.4169], ["O", 0.1579, 0.9414, 0.423], ["B", 0.1195, 0.3912, 0.8844], ["O", 0.7456, 0.6699, 0.0109], ["La", 0.5526, 0.9703, 0.6108], ["O", 0.917, 0.6484, 0.6121], ["B", 0.9451, 0.4863, 0.8496], ["B", 0.0594, 0.1814, 0.9183], ["La", 0.5672, 0.1711, 0.1478]]}, "run_times": ["r²SCAN and HSE06 on the channel's crystal in our DFT code (4 atoms): 11 s on 16 vCPUs (Intel Xeon).", "melt, quench and vibrations of the glass with PET-MAD, 6 runs (125 atoms): 1,100 to 3,054 s each on 4 vCPUs (AMD EPYC, Intel Xeon).", "r²SCAN relaxation of the glass in our DFT code, 6 runs (125 atoms): 341 to 1,145 s each on 16 vCPUs (AMD EPYC, Intel Xeon).", "levels of the glass in our DFT code, once with HSE06 and twice with dielectric-dependent PBE0, 6 runs (125 atoms): 296 to 749 s each on 16 vCPUs (AMD EPYC, Intel Xeon).", "melt and quench of the insulator on the channel with PET-MAD, 10 runs (302 atoms): 849 to 2,115 s each on 16 vCPUs (AMD EPYC, Intel Xeon).", "r²SCAN relaxation of the stack in our DFT code, 10 runs (392 atoms): 367 to 1,324 s each on 16 vCPUs (AMD EPYC, Intel Xeon)."]}